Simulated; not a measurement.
{"formula": "ScFe8Al3", "space_group": "P3m1", "property": "relaxed structure and formation energy", "method": {"name": "r²SCAN", "program": "dft", "known_error": "On magnetic metals in our tests, it missed measured formation enthalpies by 0.08 eV per atom and volumes by 2% on average. Its competing phases and elements may have used any of our builds. Put on one zero, their energies agreed within 0.13 meV per atom in nine of ten, but about one magnetic run in fifty ended in another state."}, "notes": ["A learned potential took the relaxation's first steps, and DFT finished it. No distortion of lower symmetry was looked for, except any that an order of spins or orbitals brings, so the crystal may be unstable against one.", "The hull is built from a list of measured and predicted phases of these elements, in the same method. Most of those were relaxed by a learned potential and then loosely by DFT, which in a few left the potential's cell as it was.", "In our tests the cohesive energies of 22 transition metals missed by 0.4 eV per atom on average, and a compound carries its elements' errors in proportion.", "The states at the Fermi level are averaged over about 0.1 eV.", "A label such as Fe1 counts that element's sites, in the structure's order.", "The formation energy is relative to hcp Sc (ferromagnetic in r²SCAN, unlike the real metal; the moments lower that metal by about 40 meV per Sc atom), ferromagnetic bcc Fe and fcc Al.", "Our list of phases has no other structure of this formula, so none was compared.", "r²SCAN puts the magnetic metals Cr, Fe and Co too low in energy beside many of their compounds, so one that has been made can seem unstable, most of all where that element is among its competing phases. In our tests, the formation energies of CoSb, Co₂P, Zr₂Co, HfCo₂, FeGe, FeSi and Cr₃Si lay about 0.1 to 0.2 eV per atom above measured ones, but those of Pt's alloys with Cr or Fe (CrPt₃, FePt, FePt₃ and Fe₃Pt) lay about as far below.", "r²SCAN can give a metal moments that are too large, or that the real one lacks, and can choose the wrong order."], "caution": "Some of these results are doubtful; see the notes after them.", "structure": {"cell": {"a": 4.862, "c": 7.76}, "sites": [["Sc", "1a", 0, 0, 0], ["Fe", "1b", "1/3", "2/3", 0.0637], ["Fe", "1b", "1/3", "2/3", 0.5624], ["Fe", "3d", 0.1642, 0.8358, 0.3213], ["Fe", "3d", 0.5049, 0.4951, 0.8096], ["Al", "1a", 0, 0, 0.6226], ["Al", "1c", "2/3", "1/3", 0.1353], ["Al", "1c", "2/3", "1/3", 0.4999]], "relaxed_in": "r²SCAN", "before_relaxation": {"source": "a calculated one from the Alexandria database", "space_group": "P3m1", "cell": {"a": 4.76, "c": 7.743}, "sites": [["Sc", "1a", 0, 0, 0], ["Fe", "1b", "1/3", "2/3", 0.0657], ["Fe", "1b", "1/3", "2/3", 0.5683], ["Fe", "3d", 0.1637, 0.8363, 0.3205], ["Fe", "3d", 0.5045, 0.4955, 0.8099], ["Al", "1a", 0, 0, 0.6243], ["Al", "1c", "2/3", "1/3", 0.1336], ["Al", "1c", "2/3", "1/3", 0.5023]]}}, "values": {"formation_energy_eV_per_atom": -0.087, "energy_above_hull_meV_per_atom": 134, "cohesive_energy_eV_per_atom": 4.43, "band_gap_eV": 0.0, "states_at_fermi_level_per_eV_per_atom": 0.71, "unenhanced_sommerfeld_coefficient_mJ_per_K2_per_mol_of_atoms": 1.67, "density_g_per_cm3": 5.99, "volume_Å3_per_atom": 13.24, "magnetic_order": "antiferromagnetic", "kind_of_order_is_decided_in_this_method": false, "net_moment_μB_per_formula_unit": 0.0, "dimensions_of_bonding": 3, "is_polar": true, "nearest_neighbours_Å": {"Fe–Fe": 2.35, "Fe–Al": 2.72, "Sc–Fe": 2.84}, "neighbours": {"Sc": "12 Fe (6 at 2.84 and 6 at 2.85 Å) and 4 Al (1 at 2.93 and 3 at 3.00 Å)", "Fe1": "6 Fe (3 at 2.44 and 3 at 2.45 Å), 3 Sc at 2.85 Å and 3 Al at 2.86 Å [icosahedron]", "Fe2": "6 Fe (3 at 2.35 and 3 at 2.40 Å) and 6 Al at 2.85 Å [icosahedron]", "Fe3": "6 Fe at 2.35 to 2.47 Å, 5 Al (1 at 2.72, 2 at 2.80 and 2 at 2.83 Å) and 1 Sc at 2.85 Å [icosahedron]", "Fe4": "6 Fe at 2.36 to 2.50 Å, 4 Al (1 at 2.76, 2 at 2.83 and 1 at 2.87 Å) and 2 Sc at 2.84 Å [icosahedron]", "Al1": "12 Fe (3 at 2.72, 6 at 2.83 and 3 at 2.85 Å), 1 Sc at 2.93 Å and 3 Al at 2.96 Å", "Al2": "12 Fe (6 at 2.83, 3 at 2.86 and 3 at 2.87 Å), 1 Al at 2.83 Å and 3 Sc at 3.00 Å", "Al3": "12 Fe (3 at 2.76, 6 at 2.80 and 3 at 2.85 Å) and 4 Al (1 at 2.83 and 3 at 2.96 Å)"}, "lowest_mixture_of_other_formulas": [{"formula": "Fe5Al", "space_group": "C2/m", "share_of_atoms": 0.417, "formation_energy_eV_per_atom": -0.138, "structure_is_by_analogy": true}, {"formula": "Fe3Al", "space_group": "R-3m", "share_of_atoms": 0.333, "formation_energy_eV_per_atom": -0.188, "structure_is_from": "our own calculations"}, {"formula": "Sc6Fe5Al7", "space_group": "P6_3/mcm", "share_of_atoms": 0.25, "formation_energy_eV_per_atom": -0.405, "structure_is_by_analogy": true}], "energy_above_that_mixture_meV_per_atom": 134}, "notes_on_the_results": {"notes": ["The magnetic order is undecided, since the lowest states are too close to rank with confidence."]}, "run_times": {"relaxation_and_ground_state": ["The learned potential PET-OMat, first guess at the structure, which DFT may not use (12 atoms): 14 s on 4 vCPUs (AMD EPYC).", "r²SCAN single point, 2 runs (12 atoms, spin-polarised): 44 s (75 k-points) and 54 s (320 k-points, light settings) on 4 vCPUs (Intel Xeon).", "r²SCAN relaxation, 4 runs (spin-polarised): from 14 s to 36 s (both of those: 12 atoms, 288 k-points, 7 steps) on 16 vCPUs, summing to 1.7 min.", "r²SCAN single point, 9 runs (12 atoms, 320 k-points, light settings): from 14 s to 35 s (spin-polarised) on 4 vCPUs (Intel Xeon), summing to 4.4 min.", "r²SCAN single point, 14 runs (spin-polarised): from 8 s (24 atoms, 192 k-points, light settings) to 58 s (24 atoms, 400 k-points) on 16 vCPUs, summing to 5.8 min.", "r²SCAN single point with band energies (24 atoms, 400 k-points, bands at 116 k-points, spin-polarised): 1.7 min on 16 vCPUs (Intel Xeon).", "Together these used 2.9 vCPU-hours."]}}